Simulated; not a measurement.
{"formula": "Ba4FeRuO8", "space_group": "Cmmm", "property": "Bader charges", "method": {"name": "r²SCAN+U (U = 2.5 eV on Fe), with Bader's analysis of the density", "program": "our DFT code", "known_error": "In our tests on over 100 crystals, our DFT code's and VASP's mean charges of an element differed by 0.01 e in the median, and by about 0.3 e at most, in perchlorates, where our DFT code's match a calculation with all the electrons."}, "notes": ["Sites are numbered by element in the order of the structure's list, and are given only where an element's atoms differ by 0.05 e or more.", "A Bader charge is not an oxidation state: in a salt it's usually smaller, and in an alloy it also counts how the atoms share the space.", "Our own script averages the atoms' charges, and gives any maximum of the density on a bond between two like atoms of a non-metal or metalloid to those atoms.", "The remaining notes are on the crystal's structure and ground state.", "r²SCAN+U can choose the wrong magnetic order, or give one to a crystal that really has none."], "caution": "The crystal's structure or ground state is in some doubt; see the notes after the results.", "values": {"mean_charges_e": {"Ba": 1.55, "Fe": 1.88, "Ru": 2.04, "O": -1.27}, "charges_of_unlike_sites_e": {"O1": -1.39, "O2": -1.25, "O3": -1.22}, "mean_basin_volumes_Å3": {"Ba": 23.0, "Fe": 7.7, "Ru": 9.7, "O": 13.4}}, "structure": {"cell": {"a": 5.717, "b": 13.232, "c": 5.722}, "sites": [["Ba", "4i", 0, 0.3552, 0], ["Ba", "4j", 0, 0.1434, 0.5], ["Fe", "2a", 0, 0, 0], ["Ru", "2c", 0.5, 0, 0.5], ["O", "4i", 0, 0.1508, 0], ["O", "4j", 0, 0.3494, 0.5], ["O", "8o", 0.2566, 0, 0.258]], "relaxed_in": "r²SCAN+U (U = 2.5 eV on Fe)", "starting_structure": "a guess, made by putting other elements into another crystal's structure, and relaxing or resizing it with learned potentials"}, "ground_state": {"method": "r²SCAN+U", "program": "our DFT code", "energy_above_hull_meV_per_atom": 0, "magnetic_order": "antiferromagnetic"}, "notes_on_the_results": {"notes": ["The remaining notes are on the crystal's structure and ground state.", "In its magnetic order, a distortion shifts atoms by up to 0.03 Å, which is averaged out in the structure that is given.", "The crystal has moments on Ru, which has no U, and in our tests on such compounds the gap in r²SCAN+U was typically a third of HSE06's.", "The ground state leaves out spin–orbit coupling, which is strong on Ru, and can change or remove the moments, and with them the order and any gap."]}, "run_times": {"this_property": ["Our DFT code, r²SCAN+U single point with Bader charges (28 atoms, 120 k-points, spin-polarised): 2.3 min on 16 vCPUs (AMD EPYC)."]}}